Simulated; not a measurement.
{"formula": "ZnScInSe3", "space_group": "Cmcm", "property": "surface energy and band edges", "of": {"face": "(0 4 1)", "termination": "half a plane of ScSe4, with In at 0.82 Å beneath it as cut"}, "method": {"name": "r²SCAN+rVV10 on a slab, with HSE06 for the band edges that are marked so", "program": "dft", "known_error": "In our tests on ten faces, ionisation energies were on average 0.4 eV off in HSE06 and 0.8 in r²SCAN, and up to 1.1 and 1.7 too low (MgO), and seven faces' affinities 0.3 and 0.4 eV off on average, and up to 0.9 and 1.2; the surface energy is untested."}, "notes": ["The band edges are the crystal's own, and leave out the face's states in the gap.", "The cut leaves half of one plane on each side, and a face that ends in a whole plane can have very different values.", "The cut breaks 16.3 In–Se (3.26 to 3.57 Å) and 3.5 Sc–Se (2.73 to 2.76 Å) bonds per nm², for the two new faces together.", "The slab is bare and stoichiometric. A learned potential (PET-OMat) chose its cut and starting positions, from which r²SCAN+rVV10 relaxed it, with its middle held. A reconstruction may have been missed.", "The remaining notes are on the crystal's structure and ground state.", "The gap in r²SCAN+rVV10 is typically 20 to 30% too narrow, by our tests."], "caution": "Some of these results are doubtful; see the notes after them.", "structure": {"cell": {"a": 3.919, "b": 14.25, "c": 10.356}, "sites": [["Zn", "4c", 0, 0.4607, 0.25], ["Sc", "4a", 0, 0, 0], ["In", "4c", 0, 0.7494, 0.25], ["Se", "4c", 0, 0.0669, 0.25], ["Se", "8f", 0, 0.3718, 0.0517]], "relaxed_in": "r²SCAN+rVV10", "starting_structure": "a calculated one from the Open Quantum Materials Database", "slab": {"atoms": 144, "thickness_A": 20.2, "surface_cell": {"a": 7.84, "b": 21.99, "gamma": 84.9}}}, "values": {"surface_energy_J_per_m2": 0.53, "ionisation_energy_eV": 4.87, "electron_affinity_eV": 3.52, "ionisation_energy_hse06_eV": 5.0, "electron_affinity_hse06_eV": 3.25, "gap_at_face_eV": 1.09, "empty_surface_states_below_conduction_bottom_eV": 0.25, "tensile_surface_stress_averaged_over_directions_N_per_m": 0.0, "outer_atoms_move_out_from_slab_middle_A": {"Se": {"least": 0.12, "greatest": 0.25}, "Sc": -0.53}}, "ground_state": {"method": "r²SCAN+rVV10", "program": "dft", "energy_above_hull_meV_per_atom": 64, "magnetic_order": "none"}, "notes_on_the_results": {"notes": ["Another cut of this face, which the learned potential puts about as low or lower, wasn't calculated to the end or failed a check."]}, "run_times": {"this_property": ["The learned potential PET-OMat, first guess at the structure, which DFT may not use (12 atoms): 9 s on 4 vCPUs (AMD EPYC).", "The learned potential PET-OMat, screening and relaxations of candidate slabs, 3 runs (at most 128 atoms): from 62 s (1 face) to 4.8 min (14 faces) on 16 vCPUs (Intel Xeon), summing to 8.9 min.", "r²SCAN+rVV10 relaxation in a fixed cell, 6 runs (cell with vacuum): from 23 s (24 atoms, 10 k-points, 4 steps) to 8.9 min (144 atoms, 3 k-points, 10 steps) on 16 vCPUs (Intel Xeon), summing to 14 min.", "r²SCAN+rVV10 single point, 5 runs: from 21 s (12 atoms, 72 k-points) to 99 s (24 atoms, 12 k-points, cell with vacuum) on 4 vCPUs (Intel Xeon), summing to 3.8 min.", "r²SCAN+rVV10 single point, 13 runs: from 8 s (24 atoms, 24 k-points) to 10 min (72 atoms, 42 k-points, cell with vacuum) on 16 vCPUs, summing to 29 min.", "r²SCAN+rVV10 single point with band energies, 3 runs (cell with vacuum): from 55 s (36 atoms, 12 k-points, bands at 21 k-points) to 10 min (144 atoms, 3 k-points, bands at 11 k-points) on 16 vCPUs (Intel Xeon), summing to 13 min.", "r²SCAN+rVV10 single point with band energies, 2 runs (12 atoms, bands at 1 k-point): 10 s (24 k-points) and 26 s (81 k-points) on 4 vCPUs (Intel Xeon).", "HSE06 single point with band energies (12 atoms, 81 k-points, bands at 4 k-points): 66 s on 16 vCPUs (Intel Xeon).", "HSE06 single point, 3 runs (cell with vacuum): from 48 s (36 atoms, 4 k-points) to 6.4 min (96 atoms, 2 k-points) on 16 vCPUs, summing to 8.3 min.", "Together these used 20 vCPU-hours.", "These runs were for 5 cuts of its faces together."]}}